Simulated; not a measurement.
{"step": "Co(Me-amd)2* + H* → Co(Me-amd)* + HMe-amd*", "covered_by": "H*, 12 in the cell, or 8.1 a nm²", "abbreviations": {"HMe-amd": "N,N'-dimethylacetamidine, C4H10N2", "Me-amd": "N,N'-dimethylacetamidinate, C4H9N2"}, "face": "CoSi₂(111)", "about": "Part of a network of reactions for the thermal atomic layer deposition of CoSi2 on itself. The slab was cut from the crystal at rev-vdW-DF2's lattice (a = 5.349 Å), and is 10.7 Å thick, with its lowest 50% of atoms held and Si outermost. In rev-vdW-DF2 it had the lowest surface energy of 18 endings of 9 low-index faces that aren't polar, each in its smallest cell, at chemical potentials midway between those of the film's equilibria with its two neighbouring solids. In rev-vdW-DF2's tests of this slab with Cl, CO and an adatom, a finer k-mesh than the energies' moved an energy of adsorption by up to 0.02 eV (1.6%), a wider cell (where the site was the same) by 0.01 eV (1.2%), and more held layers by 0.09 eV (7.5%), where the percentages are of those energies' mean size.", "method": "Plane-wave PAW DFT in our DFT code. rev-vdW-DF2 made the structures and vibrations, from starts that learned potentials proposed, and r²SCAN+rVV10, optB88-vdW and RPBE are single points on those structures. optB88-vdW is close kin to rev-vdW-DF2, so their agreement shows little. RPBE has no dispersion, so it binds large fragments too weakly, to the slab and to each other. A star marks what is adsorbed. Energies are electronic, with no zero-point energy unless they say so. PET-MAD ran with D3 dispersion. The slab is Co48Si96, with its lowest 72 atoms held, in a cell of 1.49 nm² by 30 Å, with a dipole correction. Its k-mesh is 2×2 shifted for structures and 3×3 shifted for energies, which are extrapolated from a Gaussian smearing of 0.2 eV. Each energy had a search for lower electronic states. rev-vdW-DF2's also tested for a magnet, and the other methods have spin only where it found one. In a bond or a structure the slab's atoms are marked (s) and the layer's (l), and z is from the slab's highest atom under the layer alone. Atoms count as bonded within 1.22 times the sum of their covalent radii plus 0.1 Å, and hollows of different stacking aren't told apart. Wavenumbers are with the slab held still, so by the reduced mass the stretch of a bond to one of its atoms is too low, by up to about half where that atom is much the lighter. The layer is held still too, so the stretch of a heavy atom's bond to one of its light atoms can be several times too low. The layer's copies are spectators, and whatever the equation names is added to them. Every structure has that same count, which stay whole on the slab but are arranged anew, and its energy is taken against the layer alone, as its own search arranged it, which needn't be the lowest way. What is added can squeeze the spectators into the rest of a small cell, which can cost more than on a wide face at this coverage. Only a metal atom that is added, bare or in a complex, may bond to spectators, and not if one of its ligands is their like. Any other bond to one counts as another species, and so as another step. Whether such a layer would form, or last at a process's temperature, isn't tested here. Each reactant and product is at its lowest found, in a cell of its own with the whole layer. But Co(Me-amd)2* was sought by landing the free molecule, so a lower form may lie behind a barrier. A path may pass through such a form, and the values still count from the given one.", "the_layer_alone_in_rev-vdW-DF2": {"copies_by_their_bonds": {"H to 1 Co and 1 Si": 12}}, "search": "The learned potential PET-MAD began 32 scans, tried tops in 80 further arrangements of the spectators, and refined the lowest. DFT tried 3 of its lowest paths, and a lower one may exist. Moves between sites, of the spectators too, are taken to be faster than the step.", "known_errors": ["Against 15 barriers of small molecules on Ru, Rh, Ir and NiAl, derived from measurements (three are those of functionals that match molecular beams, one of them RPBE), the mean absolute error was 0.41 eV (46% of the mean size) in rev-vdW-DF2, 0.50 (55%) in r²SCAN+rVV10, 0.35 (39%) in optB88-vdW and 0.16 (18%) in RPBE. On average rev-vdW-DF2 put the 7 from the gas 0.56 eV (77%) too low, the 5 splittings on the surface 0.29 eV (31%) too low and the 3 recombinations 0.28 eV (22%) too high. In rev-vdW-DF2, 29 differences between them of over 0.2 eV (0.87 on average) were 58% off, and 86% had the right sign. So rev-vdW-DF2 missed our pass mark (0.2 eV and 25%, with differences under 50% off and 85% right in sign). RPBE met it. Trends between faces are barely tested. No measured case had a halogen, a precursor or a large ligand, or was on Mo or a silicide.", "In all 26 whole reactions that were checked against tabulated enthalpies (of metal halides, carbonyls and RuO₄), all four methods put the way from the gaseous precursor to the film too far uphill, by a mean 1.6 to 1.9 eV a molecule (47% to 57% of the mean size). Their spread doesn't show this error, and how it's shared among the steps is unknown.", "That check is of clean faces. Among spectators only two values were checked, water's binding among O on Ru and CO's barrier to burning among O on Rh (with 0.44 of a layer, against the measured 0.5), and the mean absolute error was 0.18 eV (20% of the mean size) in rev-vdW-DF2, 0.33 (37%) in r²SCAN+rVV10, 0.18 (21%) in optB88-vdW and 0.27 (30%) in RPBE. These are too few for a pass.", "A lower arrangement may exist. A fragment that is no step's reactant has seldom had such a start.", "Of 161 random states and tops on covered faces, a search twice as long from another seed found one lower by over 0.1 eV for 29 (18%), by 1.12 eV at most, and only a higher one for 25. It found one for 1 of the 2 that had none.", "In 14 random cases with no spin in the narrower cells, VASP's r²SCAN+rVV10 gave the saddles' heights over their two ends within 0.008 eV of this program's on average (1.0% of their mean size), and 0.04 eV at worst."], "outcome": "The top is a saddle that was converged on DFT's forces, with a negative curvature along its mode. DFT relaxations from its two sides gave the structures before and after it. Those could stop at 0.05 eV/Å, so either may be a shelf and no true minimum.", "top_above_the_reactants_eV": {"covered": {"rev-vdW-DF2": 1.26, "r²SCAN+rVV10": 1.03, "optB88-vdW": 1.54, "RPBE": 1.26, "range": "0.51 eV, 40% of their mean size (0.51 eV without RPBE)"}, "clean": {"rev-vdW-DF2": 0.78, "r²SCAN+rVV10": 0.87, "optB88-vdW": 0.83, "RPBE": 0.77}}, "rise_of_the_top_from_the_clean_face_eV": {"rev-vdW-DF2": 0.24, "r²SCAN+rVV10": 0.36, "optB88-vdW": 0.11, "RPBE": 0.47, "range": "0.36 eV, 122% of their mean size (0.25 eV without RPBE)", "signs": "agree"}, "rates": {"about": "By transition-state theory, at kT/h over the highest in free energy of the top and the two sides, with no tunnelling, diffusion or count of equivalent paths. Where two fragments meet, a constant is per site, and is to be multiplied by both coverages. The adsorbate's atoms vibrate harmonically on a rigid slab, with imaginary modes and those under 50 cm⁻¹ raised to that, which understates the entropy of what is loosely bound. They leave out the layer's own vibrations and the entropy of its arrangements. The products apart have no energy here, so no rise to them is counted.", "°C": [200, 300, 400], "forward": {"rev-vdW-DF2_zero_point_change_to_the_top_eV": -0.07, "rev-vdW-DF2_prefactor_over_the_top_at_300_°C_per_s": "5.9e+12", "log10_rate_constant_per_s": {"rev-vdW-DF2": [0.0, 2.3, 3.9], "r²SCAN+rVV10": [2.5, 4.3, 5.6], "optB88-vdW": [-3.0, -0.2, 1.8], "RPBE": [0.1, 2.3, 3.9], "range": [5.5, 4.5, 3.8], "range_without_RPBE": [5.5, 4.5, 3.8]}}}, "in_rev-vdW-DF2": {"apart": {"Co(Me-amd)2*": "Co to 2 Co and 4 Si; N to 1 Si (×2)", "H*": "H to 1 Co and 1 Si"}, "along_the_path": {"before": {"eV_against_the_top_on_the_structures_mesh": -0.68, "parting_Co1–N12_Å": 1.98, "forming_N12–H32_Å": 2.29, "bonded": "Co to 2 Co and 4 Si; N to 1 Si (×2); H to 1 Co and 1 Si"}, "top": {"eV_against_the_top_on_the_structures_mesh": 0.0, "parting_Co1–N12_Å": 2.12, "forming_N12–H32_Å": 1.33, "bonded": "Co to 2 Co and 4 Si; N to 1 Si (×2); H to 1 Co"}, "after": {"eV_against_the_top_on_the_structures_mesh": -1.12, "parting_Co1–N12_Å": 4.0, "forming_N12–H32_Å": 1.04, "bonded": "Co to 3 Co and 4 Si; N to 1 Si (×2)"}}, "at_the_top": {"bonds_to_the_slab_Å": {"Co1–Si(s)": [2.14, 2.52, 2.59, 2.65], "Co1–Co(s)": [2.52, 2.56], "N6–Si(s)": [1.92], "N21–Si(s)": [1.85], "H32–Co(s)": [1.76]}, "own_bonds_Å": {"C2–N6": 1.46, "N6–C7": 1.33, "C7–C8": 1.5, "Co1–N12": 2.12, "C7–N12": 1.35, "N12–C13": 1.46, "C17–N21": 1.46, "N21–C22": 1.35, "C22–C23": 1.51, "Co1–N27": 1.95, "C22–N27": 1.32, "N27–C28": 1.46, "N12–H32": 1.33}, "bader_charge_e": -0.92, "bader_charges_e": {"Co1": 0.17, "C2": 0.33, "N6": -1.36, "C7": 1.0, "C8": 0.02, "N12": -1.08, "C13": 0.33, "C17": 0.33, "N21": -1.4, "C22": 1.02, "C23": 0.01, "N27": -1.1, "C28": 0.33}, "work_function_eV": {"the_layer_alone": 4.3, "with_it": 2.85}, "wavenumbers_cm-1": "988i 57 66 77 85 92 103 107 112 126 137 159 182 189 204 217 224 232 233 247 257 261 271 282 299 338 350 373 376 387 499 521 528 560 587 643 736 813 816 963 964 972 997 1010 1028 1030 1073 1082 1087 1100 1103 1114 1136 1138 1156 1170 1345 1347 1361 1378 1379 1386 1409 1412 1415 1421 1428 1432 1435 1438 1438 1444 1446 1453 1457 1465 1528 1540 2892 2901 2918 2920 2937 2940 2940 2963 2980 2982 2991 2991 3017 3019 3032 3061 3066 3078", "to_the_nearest_spectators_Å": ["H20–H(l) 2.22", "H5–H(l) 2.24", "H30–H(l) 2.32"], "structure_Å": "Co1 0.00 0.00 1.11; C2 -0.51 -3.89 2.70; H3 0.06 -3.76 3.63; H4 -1.37 -4.56 2.88; H5 0.15 -4.40 1.98; N6 -0.89 -2.60 2.15; C7 -1.50 -1.70 2.92; C8 -2.11 -2.05 4.24; H9 -1.87 -3.07 4.56; H10 -1.78 -1.35 5.03; H11 -3.21 -1.96 4.17; N12 -1.60 -0.45 2.43; C13 -2.44 0.52 3.12; H14 -3.46 0.13 3.30; H15 -2.54 1.41 2.47; H16 -2.01 0.83 4.08; C17 3.79 -1.47 2.72; H18 3.44 -1.86 3.69; H19 4.79 -1.02 2.85; H20 3.90 -2.33 2.04; N21 2.80 -0.55 2.16; C22 2.17 0.32 2.98; C23 2.86 0.84 4.21; H24 2.22 0.78 5.10; H25 3.79 0.30 4.41; H26 3.11 1.90 4.06; N27 0.98 0.75 2.63; C28 0.46 1.93 3.32; H29 1.17 2.78 3.26; H30 -0.47 2.25 2.84; H31 0.25 1.73 4.38; H32 -2.07 -0.49 1.19; Si(s) 0.35 -0.44 -1.35; Co(s) 1.41 1.44 -0.46; Co(s) -1.84 -0.42 -0.55; Si(s) -0.77 -2.32 0.25; Si(s) -0.84 1.59 -0.05; Si(s) 2.49 -0.46 0.33; H(l) 3.90 -4.24 0.92; H(l) 1.79 -5.46 0.88; H(l) -1.57 2.90 0.90"}}, "notes": ["Some of the clean face's values are from a cell of another width."], "doubts": ["Some of these results are doubtful; see the notes after them."], "notes_on_the_results": {"doubts": ["On PET-MAD 6 of 56 starts of Co(Me-amd)2* broke up, so it may split where it reaches the slab, as most of those starts put it in a ready hole in the layer. Its state is only the lowest that stayed whole."]}, "run_times": ["a search for a fragment's layers with the learned potential PET-MAD (179 atoms): 4,039 s on 16 vCPUs (Intel Xeon).", "anneals by molecular dynamics, and relaxations with a learned potential, and not DFT (156 atoms): 36 s on one shared H100.", "relaxations with a learned potential, and not DFT (156 atoms): 1 s on one shared H100.", "rev-vdW-DF2 relaxation of a slab in our DFT code, 4 runs (156 atoms): 91 to 229 s each on 16 vCPUs (AMD EPYC, Intel Xeon).", "rev-vdW-DF2 single point on a slab in our DFT code, with a search for lower electronic states, 4 runs (156 to 188 atoms): 85 to 904 s each on 16 vCPUs (AMD EPYC, Intel Xeon).", "a search for a fragment's poses with the learned potential PET-MAD (175 atoms): 1,896 s on 16 vCPUs (AMD EPYC).", "a search for a step's saddles with the learned potential PET-MAD, 2 runs (176 to 188 atoms): 6,204 to 9,058 s each on 16 vCPUs (AMD EPYC, Intel Xeon).", "a search for a fragment's poses among spectators with the learned potential PET-MAD (187 atoms): 2,758 s on 16 vCPUs (Intel Xeon).", "rev-vdW-DF2 search for a saddle and its ends in our DFT code, with the learned potential PET-MAD choosing the steps (188 atoms): 1,753 s on 16 vCPUs (AMD EPYC).", "r²SCAN+rVV10 single point on a slab in our DFT code, with a search for lower electronic states, 2 runs (156 to 188 atoms): 465 to 879 s each on 16 vCPUs (AMD EPYC, Intel Xeon).", "optB88-vdW single point on a slab in our DFT code, with a search for lower electronic states, 2 runs (156 to 188 atoms): 81 to 306 s each on 16 vCPUs (AMD EPYC, Intel Xeon).", "RPBE single point on a slab in our DFT code, with a search for lower electronic states, 2 runs (156 to 188 atoms): 116 to 118 s each on 16 vCPUs (AMD EPYC, Intel Xeon).", "rev-vdW-DF2 force constants of an adsorbate by finite differences in our DFT code, 6 runs (188 atoms): 832 to 2,300 s each on 16 vCPUs (AMD EPYC, Intel Xeon)."]}